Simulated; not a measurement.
{"formula": "NaFeTiTe3", "space_group": "P-1", "property": "band gap", "method": {"name": "HSE06, without phonons or spin–orbit coupling, but for the values that name the coupling", "program": "dft", "known_error": "In our tests on 44 magnetic insulators of 3d metals, HSE06 missed the measured gap, mostly an edge of absorption, by 0.7 eV on average, and was usually too wide."}, "notes": ["Whether the gap is direct is judged in the zone of the magnetic cell, which is twice as large as the crystal's primitive cell and folds its bands.", "HSE06 can open a false gap in a magnetic chalcogenide, pnictide or intermetallic compound of V, Cr, Fe, Co or Ni that is really a metal, or make a real gap far too wide: in one of our tests three times the measured one.", "That is with the moments along c, and is only an estimate, since a magnet's band edges may be other states in the two methods.", "The remaining notes are on the crystal's structure and ground state.", "r²SCAN's large moments can open a gap in a chalcogenide or pnictide of Fe, Co or Ni that is really a metal, as FeSe is, though a real gap may also be over twice as wide.", "r²SCAN can choose the wrong magnetic order, or give one to a crystal that really has none.", "r²SCAN puts the magnetic metals Cr, Fe and Co too low in energy beside many of their compounds, so this crystal's energy above the hull may be too high."], "caution": "The crystal's structure or ground state is in some doubt; see the notes after the results.", "values": {"band_gap_eV": 0.71, "gap_type": "direct", "least_direct_gap_eV": 0.71, "band_gap_with_spin_orbit_eV": 0.63}, "structure": {"cell": {"a": 7.902, "b": 8.421, "c": 10.83, "alpha": 71.27, "beta": 69.33, "gamma": 89.58}, "sites": [["Na", "2i", 0.0035, 0.2383, 0.233], ["Na", "2i", 0.4912, 0.7564, 0.7684], ["Fe", "2i", 0.1512, 0.071, 0.9106], ["Fe", "2i", 0.2959, 0.906, 0.1095], ["Ti", "2i", 0.0365, 0.2956, 0.6809], ["Ti", "2i", 0.4369, 0.6839, 0.3361], ["Te", "2i", 0.101, 0.7287, 0.0369], ["Te", "2i", 0.1849, 0.4358, 0.3709], ["Te", "2i", 0.1911, 0.9175, 0.3595], ["Te", "2i", 0.3083, 0.0871, 0.6489], ["Te", "2i", 0.3083, 0.5553, 0.6355], ["Te", "2i", 0.4001, 0.2366, 0.9585]], "relaxed_in": "r²SCAN", "starting_structure": "a calculated one from the Open Quantum Materials Database"}, "ground_state": {"method": "r²SCAN", "program": "dft", "energy_above_hull_meV_per_atom": 14, "band_gap_eV": 0.28, "band_gap_with_spin_orbit_eV": 0.2, "magnetic_order": "antiferromagnetic"}, "notes_on_the_results": {"notes": ["The gap with spin–orbit coupling is HSE06's, less the 0.08 eV that the coupling takes from the gap in r²SCAN on this structure.", "The coupling changes the ground state's gap by at most a third, and on average narrows its direct gaps by under a third of the least one, so the bands are taken not to be inverted by it.", "The remaining notes are on the crystal's structure and ground state.", "The crystal's relaxation began in space group P2_1/m with 12 atoms in the primitive cell, and didn't keep that symmetry.", "The ground state's band edges weren't searched for again with spin–orbit coupling, so its gap with that may be too wide."]}, "run_times": {"this_property": ["HSE06 single point with band energies, 3 runs (48 atoms, 6 k-points, spin-polarised): from 3.6 min (bands at 2 k-points) to 7.9 min (bands at 7 k-points) on 32 vCPUs (Intel Xeon), summing to 16 min.", "PBEsol+U single point, 2 runs (48 atoms, 4 k-points, spin-polarised): 20 to 37 s each on 16 vCPUs (Intel Xeon).", "PBEsol+U search for the lowest filling of the orbitals (48 atoms, 4 k-points, spin-polarised, light settings): 16 min on 16 vCPUs (Intel Xeon).", "Together these used 13 vCPU-hours."]}}